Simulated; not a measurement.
{"fragment": "Al(C2H5)F2", "formula": "AlC2H5F2", "face": "IrAl(110)", "about": "Part of a network of reactions for the thermal atomic layer deposition of IrAl on itself. The slab was cut from the crystal at rev-vdW-DF2's lattice (a = 3.006 Å), and is 6.5 Å thick, with its lowest 50% of atoms held and Al and Ir outermost. In rev-vdW-DF2 it had the lowest surface energy, by only 1 to 3%, of 8 endings of 5 low-index faces that aren't polar, each in its smallest cell, at chemical potentials midway between those of the film's equilibria with its two neighbouring solids. In rev-vdW-DF2's tests of this slab with Cl, CO and an adatom, a finer k-mesh than the energies' moved an energy of adsorption by up to 0.04 eV (2.2%), a wider cell (where the site was the same) by 0.02 eV (1.0%), and more held layers by 0.08 eV (4.1%), where the percentages are of those energies' mean size.", "method": "Plane-wave PAW DFT. rev-vdW-DF2 made the structures and vibrations, from starts that learned potentials proposed, and r²SCAN+rVV10, optB88-vdW and RPBE are single points on those structures. optB88-vdW is close kin to rev-vdW-DF2, so their agreement shows little, and RPBE has no dispersion, so it binds large fragments too weakly. A star marks what is adsorbed. Each fragment is alone in its cell on a clean face, where a film that grows is crowded and rough. Energies are electronic, with no zero-point energy unless they say so. The slab is Al32Ir32, with its lowest 32 atoms held, in a cell of 1.02 nm² by 25 Å, with a dipole correction. Its k-mesh is 2×2 shifted for structures and 3×3 for energies, which are extrapolated from a Gaussian smearing of 0.2 eV. Each energy had a search for lower electronic states. rev-vdW-DF2's also tested for a magnet, and the other methods have spin only where it found one. Free molecules and solids were relaxed in rev-vdW-DF2 too, in cells and meshes of their own, and each method has one cutoff for them and the slab. Atoms count as bonded within 1.22 times the sum of their covalent radii plus 0.1 Å, and hollows of different stacking aren't told apart. Wavenumbers are with the slab held still, so by the reduced mass the stretch of a bond to one of its atoms is too low, by up to about half where that atom is much the lighter.", "search": "The learned potential PET-MAD relaxed 112 starts, which were made by docking it at random sites. It then tried 96 changes to the lowest. Another learned potential relaxed 144 more starts. DFT relaxed 5 of the proposed structures.", "known_errors": ["Against 9 binding energies of H, O and small molecules on Ru, Rh and Ir, derived from measurements, the mean absolute error was 0.33 eV (29% of the mean size) in rev-vdW-DF2, 0.49 (43%) in r²SCAN+rVV10, 0.33 (29%) in optB88-vdW and 0.29 (25%) in RPBE. In rev-vdW-DF2, all of them were too strong. RPBE's error is mostly that of NH₃ and two alkanes, which it binds too weakly or not at all. In rev-vdW-DF2, 7 differences between them of over 0.2 eV (0.61 on average) were 25% off, and 100% had the right sign. So rev-vdW-DF2 missed our pass mark (0.2 eV and 25%, with differences under 50% off and 85% right in sign). Trends between faces are barely tested. No measured case had a halogen, a precursor or a large ligand, or was on Mo or a compound.", "In all 26 whole reactions that were checked against tabulated enthalpies (of metal halides, carbonyls and RuO₄), all four methods put the way from the gaseous precursor to the film too far uphill, by a mean 1.6 to 1.9 eV a molecule (47% to 57% of the mean size). Their spread doesn't show this error, and how it's shared among the steps is unknown.", "A random 75 early fragments were searched again, about three times as hard and from another seed. In rev-vdW-DF2 that found a state over 0.1 eV lower (3% of a mean formation energy) in 6 of them, by at most 0.8 eV. The larger ones among them had had about 50 to 65 starts on PET-MAD, where later ones have 112."], "first_starts_that_became_something_else_on_PET-MAD": {"Al(C2H5)F* + F*": 2}, "adsorption_energy_eV": {"reaction": "Al(C2H5)F2(g) → Al(C2H5)F2*", "rev-vdW-DF2": -2.12, "r²SCAN+rVV10": -2.4, "optB88-vdW": -2.24, "RPBE": -1.27, "range": "1.13 eV, 56% of their mean size (0.28 eV without RPBE)", "signs": "agree"}, "formation_energy_eV": {"reaction": "Al(solid) + 2 CH4(g) + 2 HF(g) → Al(C2H5)F2* + 2.5 H2(g)", "rev-vdW-DF2": -3.38, "r²SCAN+rVV10": -3.52, "optB88-vdW": -3.79, "RPBE": -2.21, "range": "1.58 eV, 49% of their mean size (0.41 eV without RPBE)", "signs": "agree"}, "desorption": {"about": "Whole, by detailed balance with an ideal gas, assuming that every collision sticks with no barrier, on 15 sites a nm². It may react sooner. The adsorbate's atoms vibrate harmonically on a rigid slab, with imaginary modes and those under 50 cm⁻¹ raised to that, which understates the entropy of what is loosely bound.", "°C": [200, 300, 400], "rev-vdW-DF2_zero_point_change_on_adsorbing_eV": 0.02, "free_energy_of_adsorption_at_10_Pa_eV": {"rev-vdW-DF2": [-0.72, -0.43, -0.15], "r²SCAN+rVV10": [-1.0, -0.72, -0.44], "optB88-vdW": [-0.83, -0.55, -0.27], "RPBE": [0.13, 0.42, 0.7]}, "log10_rate_constant_per_s": {"rev-vdW-DF2": [-3.7, 0.1, 2.7], "r²SCAN+rVV10": [-6.7, -2.4, 0.6], "optB88-vdW": [-5.0, -1.0, 1.8], "RPBE": [5.3, 7.5, 9.1], "range": [12.0, 9.9, 8.5], "range_without_RPBE": [3.0, 2.5, 2.1]}}, "in_rev-vdW-DF2": {"bonded": "Al to 2 Al and 1 Ir; F to 1 Al (×2)", "bonds_to_the_slab_Å": {"Al1–Ir(s)": [2.48], "Al1–Al(s)": [2.87, 2.87], "F9–Al(s)": [1.9], "F10–Al(s)": [1.91]}, "own_bonds_Å": {"Al1–C2": 1.96, "C2–C5": 1.54, "Al1–F9": 1.83, "Al1–F10": 1.83}, "bader_charge_e": -0.29, "bader_charges_e": {"Al1": 2.3, "C2": -0.66, "C5": 0.03, "F9": -0.94, "F10": -0.94}, "work_function_eV": {"clean": 5.22, "with_it": 5.13}, "d_band_centre_of_the_bonded_atoms_when_clean_eV": -1.69, "largest_move_of_a_slab_atom_Å": 0.27, "wavenumbers_cm-1": "42 51 90 113 126 155 216 223 242 278 310 360 466 491 612 634 902 932 982 1166 1213 1362 1393 1439 1454 2910 2917 2951 2969 2979", "poses_and_their_eV_above_it_on_the_structures_mesh": [["Al to 2 Al and 1 Ir; F to 1 Al (×2)", 0.0], ["Al to 2 Al and 1 Ir; F to 1 Al (×2)", 0.06], ["Al to 2 Al and 2 Ir; C to 1 Ir; F to 1 Al", 0.13]], "structure_Å": "Al1 0.00 0.00 2.18; C2 -0.83 0.69 3.81; H3 -1.77 0.14 4.00; H4 -0.16 0.44 4.66; C5 -1.11 2.20 3.78; H6 -0.19 2.78 3.58; H7 -1.53 2.57 4.73; H8 -1.83 2.46 2.99; F9 1.80 0.37 2.13; F10 0.23 -1.81 2.15; Al(s) 0.31 -2.11 0.27; Al(s) 2.08 0.39 0.25; Ir(s) -0.55 0.38 -0.21"}, "run_times": ["a search for a fragment's poses with the learned potential PET-MAD (74 atoms): 322 s on 16 vCPUs (AMD EPYC).", "relaxations with a learned potential, and not DFT (74 atoms): 27 s on one shared H100.", "rev-vdW-DF2 relaxation of a slab, 6 runs (64 to 74 atoms): 18 to 141 s each on 16 vCPUs (AMD EPYC).", "rev-vdW-DF2 single point on a slab, with a search for lower electronic states, 3 runs (64 to 74 atoms): 13 to 160 s each on 16 vCPUs (AMD EPYC).", "r²SCAN+rVV10 single point on a slab, with a search for lower electronic states, 2 runs (64 to 74 atoms): 79 to 130 s each on 16 vCPUs (AMD EPYC).", "optB88-vdW single point on a slab, with a search for lower electronic states, 2 runs (64 to 74 atoms): 30 s each on 16 vCPUs (AMD EPYC).", "RPBE single point on a slab, with a search for lower electronic states, 2 runs (64 to 74 atoms): 19 to 33 s each on 16 vCPUs (AMD EPYC, Intel Xeon).", "rev-vdW-DF2 force constants of an adsorbate by finite differences in the DFT code, 2 runs (74 atoms): 575 to 616 s each on 16 vCPUs (AMD EPYC, Intel Xeon)."]}